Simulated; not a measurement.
{"material": "monolayer BiOBr on Sb(01-12)", "family": "contacts to monolayer semiconductors", "design": {"channel": "BiOBr", "contact": "Sb", "face": "(01-12)"}, "system": "monolayer BiOBr on Sb(01-12)", "channel": "BiOBr", "contact": "Sb", "contact_structure": "arsenic type", "contact_face": "(01-12)", "method": "One unstrained sheet on a slab of the contact, relaxed in r²SCAN+rVV10 by our DFT code, with 0.1 eV of Gaussian smearing, from a structure that the learned potential PET-MAD had chosen and relaxed. The Fermi level and the electrostatic potential are from r²SCAN+rVV10 single points in our DFT code. The work of separation is from r²SCAN+rVV10 single points on the whole and its two parts, in our DFT code. The free sheet's HSE06 band edges, from our DFT code, with spin–orbit shifts from HSE06 runs with and without the coupling in our DFT code, are placed by the electrostatic potential at the sheet's innermost atoms. The values are the cells' weighted mean. The check against measurements used spin–orbit shifts from r²SCAN+rVV10 in VASP, and wasn't repeated with the shifts that are used here.", "check_against_measurements": {"summary": "Against published spectra of 18 monolayers on clean conductors (such as those of Bruix et al.), hole barriers were 0.20 eV off (root mean square, and 0.64 at worst), and the change from one channel to another 0.13 eV off, while three monolayer transistors' electron barriers (Xing et al. and Liu et al.) were 0.16 to 0.63 eV under the calculated ones. The change from one contact to another is much less sure: in those spectra it was 0.23 eV off, no better than predicting no change (0.20), and in devices, mostly of thicker flakes that were calculated as one sheet, it was 0.34 eV off against 0.42, a gain that rests on one laboratory's series, with only 5 of 14 large calculated changes measured at half their size or more. One more measured contact gave no result, as its relaxation didn't settle. A later comparison, with one spectrum each of MoSSe, WSSe, PtTe₂, phosphorene, arsenene and PbI₂ (such as that of Sakano et al.), was worse: their hole barriers were 0.38 eV off (0.73 for phosphorene), and a change of channel 0.41 eV, against 0.73 for predicting none. Beyond those, only the dichalcogenides of Mo and W, PtSe₂, InSe and GaSe were compared. The other properties, the metallic compounds and most of the other contacts weren't.", "properties": {"electron barrier": {"bar": "missed, with an error of 0.23 eV in a change of contact in spectra, against 0.20 for predicting no change, though it met the bar in devices and, over all the spectra, for a change of channel", "least_change_taken_as_resolved": "0.45 eV"}, "hole barrier": {"bar": "missed, with an error of 0.23 eV in a change of contact in spectra, against 0.20 for predicting no change, though it met the bar in devices and, over all the spectra, for a change of channel", "least_change_taken_as_resolved": "0.45 eV"}}, "failed": {"a barrier's change between two contacts, against spectra": "an error in a change of 0.23 eV, against a bar of 0.40 and 0.20 for predicting no change, though it beat that against devices"}}, "limits": "This is an ideal, clean and static contact to an undoped sheet, unlike a metal that is evaporated straight onto one. The free sheet's edges are moved rigidly, which leaves out the contact's screening of the gap and the mixing of their states. Barriers read from transistors can be far lower. Only pure Fe, Co and Ni have spin, and no charge density wave is looked for, though a contact's free top layer can relax into one. The sheet can shift one thin slab's work function by up to about 0.3 eV.", "caution": "Some of these results are doubtful; see the notes after them.", "definitions": "The electron barrier is the sheet's conduction edge less the Fermi level, and the hole barrier the Fermi level less its valence edge. The spacing is between the two facing planes of atoms. The work of separation parts the two without letting either relax.", "free_sheet": {"structure": "matlockite type", "lattice_A": [3.898, 3.898], "ionisation_energy_eV": 7.879, "electron_affinity_eV": 4.886}, "values": {"electron_barrier_eV": -0.383, "hole_barrier_eV": 3.377, "work_function_of_slab_underside_eV": 4.302, "vacuum_level_change_on_adding_sheet_eV": 0.221, "rigid_work_of_separation_J_per_m2": 0.268, "spacing_between_outer_planes_A": 3.453}, "cells": [{"contact_thickness": "8 planes", "contact_strains": [0.0072, -0.0381], "area_A2": 75.99, "weight": 0.5, "values": {"electron_barrier_eV": -0.404, "hole_barrier_eV": 3.397, "work_function_of_slab_underside_eV": 4.269, "vacuum_level_change_on_adding_sheet_eV": 0.233, "rigid_work_of_separation_J_per_m2": 0.269, "spacing_between_outer_planes_A": 3.414}, "largest_force_eV_per_A": 0.006, "structure_from_learned_potential": {"cell_A": [[3.898, 7.797, 0.0], [-7.797, 3.898, 0.0], [0.0, 0.0, 32.288]], "symbols": ["Bi", "Br", "Bi", "O", "O", "Br", "Bi", "Br", "Bi", "O", "O", "Br", "Bi", "Br", "Bi", "O", "O", "Br", "Bi", "Br", "Bi", "O", "O", "Br", "Bi", "Br", "Bi", "O", "O", "Br", "Sb", "Sb", "Sb", "Sb", "Sb", "Sb", "Sb", "Sb", "Sb", "Sb", "Sb", "Sb", "Sb", "Sb", "Sb", "Sb", "Sb", "Sb", "Sb", "Sb", "Sb", "Sb", "Sb", "Sb", "Sb", "Sb", "Sb", "Sb", "Sb", "Sb", "Sb", "Sb"], "positions_A": [[-6.274, 11.786, 23.689], [-4.324, 13.735, 25.288], [-4.33, 13.733, 21.189], [-6.272, 13.736, 22.421], [-4.324, 11.787, 22.419], [-6.268, 11.806, 19.523], [-6.272, 15.685, 23.688], [-4.324, 17.633, 25.288], [-4.329, 17.638, 21.189], [-6.273, 17.634, 22.42], [-4.326, 15.686, 22.418], [-6.289, 15.692, 19.515], [-2.377, 7.89, 23.69], [-0.426, 9.836, 25.288], [-0.428, 9.835, 21.189], [-2.376, 9.837, 22.422], [-0.425, 7.888, 22.422], [-2.356, 7.887, 19.525], [-2.373, 11.789, 23.688], [-0.427, 13.735, 25.288], [-0.426, 13.734, 21.19], [-2.376, 13.735, 22.418], [-0.426, 11.788, 22.42], [-2.377, 11.767, 19.519], [-2.376, 15.686, 23.684], [-0.427, 17.632, 25.288], [-0.425, 17.635, 21.19], [-2.374, 17.636, 22.419], [-0.425, 15.684, 22.419], [-2.373, 15.684, 19.529], [-2.13, 5.941, 16.119], [1.761, 3.995, 16.101], [-4.077, 2.039, 16.134], [-0.186, 0.096, 16.116], [-1.387, 3.135, 16.136], [-5.291, 5.08, 16.135], [0.563, 7.025, 16.135], [-3.339, 8.979, 16.134], [0.803, 6.908, 13.267], [-3.095, 8.857, 13.267], [-1.146, 3.01, 13.267], [-5.044, 4.959, 13.267], [1.506, 4.12, 13.244], [-2.392, 6.069, 13.244], [-0.443, 0.222, 13.244], [-4.342, 2.171, 13.244], [-0.343, 0.171, 9.87], [-4.241, 2.12, 9.87], [1.607, 4.07, 9.87], [-2.292, 6.019, 9.87], [-3.538, 9.079, 9.877], [0.36, 7.13, 9.877], [-5.488, 5.18, 9.877], [-1.589, 3.231, 9.877], [-5.387, 5.13, 7.013], [-1.488, 3.181, 7.013], [-3.438, 9.028, 7.013], [0.461, 7.079, 7.013], [-4.684, 2.342, 7.0], [-0.786, 0.393, 7.0], [-2.735, 6.241, 7.0], [1.163, 4.291, 7.0]]}, "structure_after_dft": {"cell_A": [[3.898, 7.797, 0.0], [-7.797, 3.898, 0.0], [0.0, 0.0, 32.288]], "symbols": ["Bi", "Br", "Bi", "O", "O", "Br", "Bi", "Br", "Bi", "O", "O", "Br", "Bi", "Br", "Bi", "O", "O", "Br", "Bi", "Br", "Bi", "O", "O", "Br", "Bi", "Br", "Bi", "O", "O", "Br", "Sb", "Sb", "Sb", "Sb", "Sb", "Sb", "Sb", "Sb", "Sb", "Sb", "Sb", "Sb", "Sb", "Sb", "Sb", "Sb", "Sb", "Sb", "Sb", "Sb", "Sb", "Sb", "Sb", "Sb", "Sb", "Sb", "Sb", "Sb", "Sb", "Sb", "Sb", "Sb"], "positions_A": [[-6.277, 11.784, 23.735], [-4.328, 13.736, 25.319], [-4.329, 13.733, 21.237], [-6.275, 13.738, 22.48], [-4.326, 11.786, 22.476], [-6.251, 11.813, 19.636], [-6.275, 15.684, 23.735], [-4.327, 17.634, 25.319], [-4.33, 17.636, 21.237], [-6.278, 17.633, 22.476], [-4.329, 15.688, 22.477], [-6.306, 15.703, 19.635], [-2.381, 7.887, 23.736], [-0.429, 9.836, 25.317], [-0.43, 9.837, 21.24], [-2.38, 9.834, 22.48], [-0.427, 7.886, 22.48], [-2.355, 7.864, 19.628], [-2.378, 11.788, 23.735], [-0.431, 13.735, 25.319], [-0.428, 13.734, 21.237], [-2.382, 13.735, 22.478], [-0.432, 11.787, 22.479], [-2.394, 11.76, 19.629], [-2.379, 15.685, 23.733], [-0.429, 17.632, 25.319], [-0.427, 17.634, 21.236], [-2.375, 17.634, 22.477], [-0.429, 15.681, 22.478], [-2.382, 15.688, 19.599], [-2.106, 5.922, 15.934], [1.794, 3.98, 15.915], [-4.048, 2.021, 15.949], [-0.154, 0.08, 15.932], [-1.408, 3.141, 16.21], [-5.312, 5.102, 16.211], [0.526, 7.032, 16.212], [-3.371, 9.001, 16.213], [0.803, 6.908, 13.312], [-3.095, 8.857, 13.312], [-1.146, 3.01, 13.312], [-5.044, 4.959, 13.312], [1.506, 4.12, 13.038], [-2.392, 6.069, 13.038], [-0.443, 0.222, 13.038], [-4.342, 2.171, 13.038], [-0.343, 0.171, 9.736], [-4.241, 2.12, 9.736], [1.607, 4.07, 9.736], [-2.292, 6.019, 9.736], [-3.538, 9.079, 9.997], [0.36, 7.13, 9.997], [-5.488, 5.18, 9.997], [-1.589, 3.231, 9.997], [-5.387, 5.13, 7.121], [-1.488, 3.181, 7.121], [-3.438, 9.028, 7.121], [0.461, 7.079, 7.121], [-4.684, 2.342, 6.807], [-0.786, 0.393, 6.807], [-2.735, 6.241, 6.807], [1.163, 4.291, 6.807]]}}, {"contact_thickness": "10 planes", "contact_strains": [0.0072, -0.0381], "area_A2": 75.99, "weight": 0.5, "values": {"electron_barrier_eV": -0.363, "hole_barrier_eV": 3.357, "work_function_of_slab_underside_eV": 4.336, "vacuum_level_change_on_adding_sheet_eV": 0.209, "rigid_work_of_separation_J_per_m2": 0.267, "spacing_between_outer_planes_A": 3.492}, "largest_force_eV_per_A": 0.009, "structure_from_learned_potential": {"cell_A": [[3.898, 7.797, 0.0], [-7.797, 3.898, 0.0], [0.0, 0.0, 35.43]], "symbols": ["Bi", "Br", "Bi", "O", "O", "Br", "Bi", "Br", "Bi", "O", "O", "Br", "Bi", "Br", "Bi", "O", "O", "Br", "Bi", "Br", "Bi", "O", "O", "Br", "Bi", "Br", "Bi", "O", "O", "Br", "Sb", "Sb", "Sb", "Sb", "Sb", "Sb", "Sb", "Sb", "Sb", "Sb", "Sb", "Sb", "Sb", "Sb", "Sb", "Sb", "Sb", "Sb", "Sb", "Sb", "Sb", "Sb", "Sb", "Sb", "Sb", "Sb", "Sb", "Sb", "Sb", "Sb", "Sb", "Sb", "Sb", "Sb", "Sb", "Sb", "Sb", "Sb", "Sb", "Sb"], "positions_A": [[-6.263, 11.778, 26.83], [-4.314, 13.728, 28.43], [-4.32, 13.725, 24.33], [-6.262, 13.728, 25.564], [-4.313, 11.78, 25.562], [-6.256, 11.794, 22.664], [-6.261, 15.678, 26.829], [-4.314, 17.626, 28.43], [-4.319, 17.632, 24.33], [-6.263, 17.628, 25.562], [-4.315, 15.68, 25.559], [-6.275, 15.683, 22.663], [-2.367, 7.883, 26.831], [-0.416, 9.829, 28.43], [-0.418, 9.828, 24.33], [-2.365, 9.83, 25.564], [-0.415, 7.881, 25.564], [-2.349, 7.884, 22.663], [-2.363, 11.783, 26.83], [-0.416, 13.728, 28.43], [-0.415, 13.726, 24.331], [-2.365, 13.728, 25.56], [-0.415, 11.781, 25.563], [-2.361, 11.762, 22.665], [-2.365, 15.679, 26.824], [-0.416, 17.626, 28.43], [-0.414, 17.629, 24.33], [-2.364, 17.628, 25.56], [-0.414, 15.678, 25.56], [-2.366, 15.676, 22.668], [-2.124, 5.941, 19.267], [1.77, 3.994, 19.239], [-4.071, 2.037, 19.291], [-0.183, 0.095, 19.263], [-1.398, 3.138, 19.223], [-5.3, 5.086, 19.223], [0.549, 7.032, 19.225], [-3.348, 8.988, 19.227], [0.803, 6.908, 16.307], [-3.095, 8.857, 16.307], [-1.146, 3.01, 16.307], [-5.044, 4.959, 16.307], [1.506, 4.12, 16.32], [-2.392, 6.069, 16.32], [-0.443, 0.222, 16.32], [-4.342, 2.171, 16.32], [-0.343, 0.171, 13.16], [-4.241, 2.12, 13.16], [1.607, 4.07, 13.16], [-2.292, 6.019, 13.16], [-3.538, 9.079, 13.103], [0.36, 7.13, 13.103], [-5.488, 5.18, 13.103], [-1.589, 3.231, 13.103], [-5.387, 5.13, 9.981], [-1.488, 3.181, 9.981], [-3.438, 9.028, 9.981], [0.461, 7.079, 9.981], [-4.684, 2.342, 9.992], [-0.786, 0.393, 9.992], [-2.735, 6.241, 9.992], [1.163, 4.291, 9.992], [-2.634, 6.19, 7.053], [1.264, 4.241, 7.053], [-4.584, 2.292, 7.053], [-0.685, 0.343, 7.053], [-1.932, 3.402, 7.0], [-5.83, 5.352, 7.0], [0.017, 7.301, 7.0], [-3.881, 9.25, 7.0]]}, "structure_after_dft": {"cell_A": [[3.898, 7.797, 0.0], [-7.797, 3.898, 0.0], [0.0, 0.0, 35.43]], "symbols": ["Bi", "Br", "Bi", "O", "O", "Br", "Bi", "Br", "Bi", "O", "O", "Br", "Bi", "Br", "Bi", "O", "O", "Br", "Bi", "Br", "Bi", "O", "O", "Br", "Bi", "Br", "Bi", "O", "O", "Br", "Sb", "Sb", "Sb", "Sb", "Sb", "Sb", "Sb", "Sb", "Sb", "Sb", "Sb", "Sb", "Sb", "Sb", "Sb", "Sb", "Sb", "Sb", "Sb", "Sb", "Sb", "Sb", "Sb", "Sb", "Sb", "Sb", "Sb", "Sb", "Sb", "Sb", "Sb", "Sb", "Sb", "Sb", "Sb", "Sb", "Sb", "Sb", "Sb", "Sb"], "positions_A": [[-6.266, 11.776, 26.832], [-4.315, 13.727, 28.418], [-4.319, 13.724, 24.336], [-6.264, 13.726, 25.577], [-4.314, 11.777, 25.577], [-6.253, 11.784, 22.724], [-6.264, 15.675, 26.832], [-4.315, 17.625, 28.418], [-4.318, 17.629, 24.334], [-6.265, 17.626, 25.577], [-4.318, 15.677, 25.576], [-6.276, 15.681, 22.731], [-2.367, 7.881, 26.833], [-0.417, 9.828, 28.419], [-0.418, 9.829, 24.328], [-2.366, 9.828, 25.577], [-0.417, 7.879, 25.576], [-2.36, 7.878, 22.72], [-2.365, 11.779, 26.833], [-0.418, 13.728, 28.418], [-0.414, 13.724, 24.335], [-2.367, 13.725, 25.577], [-0.417, 11.777, 25.577], [-2.361, 11.767, 22.729], [-2.366, 15.677, 26.829], [-0.418, 17.625, 28.418], [-0.414, 17.628, 24.334], [-2.366, 17.627, 25.576], [-0.416, 15.676, 25.577], [-2.373, 15.677, 22.741], [-2.109, 5.927, 19.243], [1.792, 3.981, 19.196], [-4.058, 2.027, 19.276], [-0.165, 0.082, 19.234], [-1.423, 3.145, 19.174], [-5.32, 5.096, 19.173], [0.522, 7.044, 19.176], [-3.366, 9.002, 19.175], [0.803, 6.908, 16.266], [-3.095, 8.857, 16.266], [-1.146, 3.01, 16.266], [-5.044, 4.959, 16.266], [1.506, 4.12, 16.291], [-2.392, 6.069, 16.291], [-0.443, 0.222, 16.291], [-4.342, 2.171, 16.291], [-0.343, 0.171, 13.163], [-4.241, 2.12, 13.163], [1.607, 4.07, 13.163], [-2.292, 6.019, 13.163], [-3.538, 9.079, 13.073], [0.36, 7.13, 13.073], [-5.488, 5.18, 13.073], [-1.589, 3.231, 13.073], [-5.387, 5.13, 9.966], [-1.488, 3.181, 9.966], [-3.438, 9.028, 9.966], [0.461, 7.079, 9.966], [-4.684, 2.342, 10.003], [-0.786, 0.393, 10.003], [-2.735, 6.241, 10.003], [1.163, 4.291, 10.003], [-2.634, 6.19, 7.091], [1.264, 4.241, 7.091], [-4.584, 2.292, 7.091], [-0.685, 0.343, 7.091], [-1.932, 3.402, 6.996], [-5.83, 5.352, 6.996], [0.017, 7.301, 6.996], [-3.881, 9.25, 6.996]]}}], "notes_on_the_results": {"notes": ["in the first cell, the slab no longer has its crystal's structure, since two of its planes that were built 0.21 Å apart have changed places, and lie 0.28 Å apart", "in the second cell, the slab no longer has its crystal's structure, since two of its planes that were built 0.21 Å apart are now nearly level (0.04 Å apart)", "in the slab's own method the sheet's conduction edge lies at −0.20 eV from the Fermi level, so with 0.1 eV of smearing electrons enter that band and hold the Fermi level there; the electron barrier uses HSE06's edge with its spin–orbit shift, which lies at −0.18 eV from that one", "a negative electron barrier means that there is none, and its size is overstated, by up to 0.18 eV, since in the slab's own method, which has no spin–orbit coupling, that band begins to fill so much later"]}, "run_times": ["starting structure from the learned potential PET-MAD, 2 runs (62 to 70 atoms): 29 s each on 16 vCPUs (AMD EPYC).", "r²SCAN+rVV10 relaxation in our DFT code, 2 runs (62 to 70 atoms): 271 to 471 s each on 16 vCPUs (AMD EPYC).", "r²SCAN+rVV10 single point in our DFT code (62 atoms): 131 s on 16 vCPUs (AMD EPYC).", "r²SCAN+rVV10 single points on the whole and its two parts in our DFT code, 2 runs (62 to 70 atoms): 127 to 164 s each on 16 vCPUs (AMD EPYC).", "r²SCAN+rVV10 single point in our DFT code (70 atoms): 86 s on 60 vCPUs (AMD EPYC).", "HSE06 run on the free sheet of BiOBr for its spin–orbit shifts, without the coupling, started from r²SCAN, in our DFT code (6 atoms): 557 s on 16 vCPUs (Intel Xeon).", "HSE06 run on the free sheet of BiOBr for its spin–orbit shifts, with the coupling, started from r²SCAN, in our DFT code (6 atoms): 3,389 s on 16 vCPUs (Intel Xeon)."]}